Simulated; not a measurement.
{"formula": "K2Fe2CrSe4", "space_group": "C2/m", "property": "relaxed structure and formation energy", "method": {"name": "r²SCAN", "program": "dft", "known_error": "On compounds other than oxides and halides in our tests, it missed measured formation enthalpies by 0.06 eV per atom and volumes by 1.6% on average. Its competing phases and elements may have used any of our builds. Put on one zero, their energies agreed within 0.13 meV per atom in nine of ten, but about one magnetic run in fifty ended in another state."}, "notes": ["A learned potential took the relaxation's first steps, and DFT finished it. No distortion of lower symmetry was looked for, except any that an order of spins or orbitals brings, so the crystal may be unstable against one.", "The hull is built from a list of measured and predicted phases of these elements, in the same method. Most of those were relaxed by a learned potential and then loosely by DFT, which in a few left the potential's cell as it was.", "In our tests the cohesive energies of 22 transition metals missed by 0.4 eV per atom on average, and a compound carries its elements' errors in proportion.", "A label such as Se1 counts that element's sites, in the structure's order.", "Our list of phases has no other structure of this formula, so none was compared.", "Its gap is called direct or indirect in the zone of the magnetic cell, which is twice as large as the crystal's primitive cell and folds its bands.", "r²SCAN's large moments can open a gap in a chalcogenide or pnictide of Fe, Co or Ni that is really a metal, as FeSe is, though a real gap may also be over twice as wide.", "r²SCAN can choose the wrong magnetic order, or give one to a crystal that really has none.", "r²SCAN puts the magnetic metals Cr, Fe and Co too low in energy beside many of their compounds, so this crystal's energy above the hull may be too high."], "caution": "Some of these results are doubtful; see the notes after them.", "values": {"formation_energy_eV_per_atom": -0.878, "energy_above_hull_meV_per_atom": 41, "cohesive_energy_eV_per_atom": 3.61, "band_gap_eV": 0.26, "gap_is_direct": false, "least_direct_gap_eV": 0.33, "density_g_per_cm3": 4.38, "volume_Å3_per_atom": 23.5, "magnetic_order": "antiferromagnetic", "kind_of_order_is_decided_in_this_method": false, "net_moment_μB_per_formula_unit": 0.0, "dimensions_of_bonding": 3, "is_polar": false, "nearest_neighbours_Å": {"Fe–Se": 2.45, "Cr–Se": 2.6, "K–Se": 3.25}, "neighbours": {"K": "7 Se at 3.25 to 3.40 Å", "Fe": "4 Se (1 at 2.45, 2 at 2.46 and 1 at 2.52 Å) and 2 Fe at 2.69 Å [FeSe₄ tetrahedron, angles 102 to 115°]", "Cr": "6 Se (4 at 2.60 and 2 at 3.01 Å) [CrSe₆ octahedron, uneven bonds, angles 85 to 95°]", "Se1": "3 Fe (2 at 2.46 and 1 at 2.52 Å), 1 Cr at 3.01 Å and 3 K (1 at 3.25 and 2 at 3.31 Å)", "Se2": "1 Fe at 2.45 Å, 2 Cr at 2.60 Å and 4 K (2 at 3.39 and 2 at 3.40 Å)"}, "shortest_distances_of_other_pairs_Å": {"Fe–Cr": 3.41, "K–K": 3.57, "Cr–Cr": 3.83, "K–Fe": 3.83}, "lowest_mixture_of_other_formulas": [{"formula": "K3Fe2Se4", "space_group": "Pnma", "share_of_atoms": 0.533, "formation_energy_eV_per_atom": -1.036, "structure_is_from": "the Materials Project"}, {"formula": "KCr3Se5", "space_group": "C2/m", "share_of_atoms": 0.333, "formation_energy_eV_per_atom": -0.996, "structure_is_by_analogy": true}, {"formula": "Fe", "share_of_atoms": 0.089}, {"formula": "KFe2Se3", "space_group": "Cmcm", "share_of_atoms": 0.044, "formation_energy_eV_per_atom": -0.782, "structure_is_from": "the Materials Project"}], "energy_above_that_mixture_meV_per_atom": 41}, "structure": {"cell": {"a": 15.052, "b": 3.826, "c": 7.741, "beta": 108.4}, "sites": [["K", "4i", 0.1236, 0, 0.5408], ["Fe", "4i", 0.3142, 0, 0.0081], ["Cr", "2a", 0, 0, 0], ["Se", "4i", 0.2069, 0, 0.201], ["Se", "4i", 0.4766, 0, 0.2095]], "relaxed_in": "r²SCAN", "before_relaxation": {"source": "a calculated one from the Alexandria database", "space_group": "C2/m", "cell": {"a": 14.445, "b": 3.807, "c": 7.876, "beta": 108.63}, "sites": [["K", "4i", 0.1296, 0, 0.5541], ["Fe", "4i", 0.3118, 0, 0.0125], ["Cr", "2a", 0, 0, 0], ["Se", "4i", 0.1939, 0, 0.1892], ["Se", "4i", 0.4803, 0, 0.2117]]}}, "notes_on_the_results": {"notes": ["Through its 4 Se, Fe shares edges with 2 Fe and 2 Cr, and corners with 2 Fe (Fe–Se–Fe 102°) and 1 Cr. Through its 6 Se, Cr shares edges with 4 Fe and 2 Cr, and corners with 2 Fe. That count leaves out K.", "The formation energy is relative to bcc K, ferromagnetic bcc Fe, antiferromagnetic bcc Cr and trigonal Se.", "The magnetic order is undecided, since the lowest states are too close to rank with confidence."]}, "run_times": {"relaxation_and_ground_state": ["The learned potential PET-OMat, first guess at the structure, which DFT may not use (9 atoms): 11 s on 4 vCPUs (AMD EPYC).", "r²SCAN single point, 2 runs (9 atoms, spin-polarised): 9 s (60 k-points) and 12 s (48 k-points) on 4 vCPUs (AMD EPYC).", "r²SCAN single point, 25 runs (spin-polarised): from 4 s (9 atoms, 160 k-points, light settings) to 71 s (18 atoms, 96 k-points, light settings) on 16 vCPUs, summing to 5.9 min.", "r²SCAN relaxation, 5 runs (spin-polarised): from 6 s (9 atoms, 96 k-points, 2 steps) to 41 s (18 atoms, 48 k-points, 7 steps) on 16 vCPUs, summing to 87 s.", "r²SCAN single point with band energies, 2 runs (18 atoms, 120 k-points, spin-polarised): 30 s (bands at 112 k-points) and 33 s (bands at 32 k-points) on 16 vCPUs.", "Together these used 2.3 vCPU-hours."]}}